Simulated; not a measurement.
{"formula": "Ba5Bi2O10", "space_group": "Cc", "property": "spontaneous polarisation and its reversal", "method": {"name": "r²SCAN, by the Berry phase along a path from a relaxed non-polar structure, at 0 K", "program": "The DFT code, with our own scripts for that structure, the path, the branch and the barrier", "known_error": "In our tests on 22 ferroelectric phases, the polarisation at 0 K was typically 28% from the one measured at finite temperature and usually too high, by half or more in all five with barriers under 5 meV per atom. At worst it was 6.6 times the measured one in SrBi₂Ta₂O₉ and 3.5 times in Sn₂P₂S₆, or 1.9 and 2.3 times other published values, which we took up only after seeing those misses. No measurement tests the barrier or the field."}, "notes": ["The polarisation is the change from the reference, a non-polar structure halfway to the reversed crystal, on the one branch that the Berry phase follows over 8 points of a path from there to the crystal, which are interpolated and not relaxed. It is the charge that this route carries, and one that moves other atoms, or turns whole molecules, can give another size or the opposite sign.", "The components add as vectors along the cell's oblique axes, and so aren't projections.", "The reference was relaxed with its symmetry held, and is given with its own axes, origin and order of sites.", "The reference is the top of the path. Another route could be easier.", "The ideal field comes from the path's steepest slope of the energy against the polarisation, with the whole crystal turning over at once. Real crystals switch at far lower fields, by moving the walls between domains, if they don't break down first.", "The search went on to far references, which take a large shear, or a shift of over 1.2 Å for some atom or 0.56 Å as a root mean square.", "Of six far references that were found, DFT was given only the two that a learned potential, PET-OMat, chose after relaxing each itself. No value here is the potential's.", "Where a cation has a lone pair, as Pb, Bi and Sn can, r²SCAN can greatly overstate the polar distortion, as it did in PbTiO₃ and Sn₂P₂S₆.", "The values leave out spin–orbit coupling.", "The remaining notes are on the crystal's structure and ground state.", "The gap in r²SCAN is typically 20 to 30% too narrow, by our tests."], "caution": "The crystal's structure or ground state is in some doubt; see the notes after the results.", "values": {"spontaneous_polarisation_μC_per_cm2": 9.1, "switching_barrier_upper_bound_meV_per_atom": 21.1, "polar_well_depth_upper_bound_meV_per_atom": 21.1, "ideal_switching_field_upper_bound_MV_per_cm": 30.9, "its_components_along_the_axes_μC_per_cm2": {"a": 9.1, "c": 0.0}, "quanta_between_branches_μC_per_cm2": {"a": 16.0, "c": 47.2}, "shifts_along_the_polarisation_Å": {"Ba1": -0.02, "Ba2": 0.15, "Ba3": 0.12, "Ba4": 0.31, "Ba5": 0.03, "Bi1": 0.09, "Bi2": 0.02, "O1": 0.41, "O2": -0.25, "O3": 0.18, "O4": -0.14, "O5": -0.07, "O6": -0.06, "O7": 0.24, "O8": -0.34, "O9": 0.24, "O10": -0.22}, "reference_band_gap_eV": 1.62, "reference_energy_above_the_crystal_meV_per_atom": 21.1, "reference_structure": {"space_group": "C2/c", "cell": {"a": 6.206, "b": 10.73, "c": 18.505, "beta": 91.51}, "sites": [["Ba", "4e", 0, 0.3353, 0.25], ["Ba", "8f", 0.0026, 0.0004, 0.8705], ["Ba", "8f", 0.0029, 0.3332, 0.4801], ["Bi", "8f", 0.0095, 0.3329, 0.669], ["O", "4a", 0, 0, 0], ["O", "4e", 0, 0.8167, 0.25], ["O", "8f", 0.0217, 0.4965, 0.6133], ["O", "8f", 0.2213, 0.25, 0.8945], ["O", "8f", 0.2234, 0.4076, 0.7556], ["O", "8f", 0.2333, 0.2471, 0.38]]}}, "structure": {"cell": {"a": 6.254, "b": 10.869, "c": 18.474, "beta": 88.55}, "sites": [["Ba", "4a", 0, 0.0088, 0], ["Ba", "4a", 0.0223, 0.0145, 0.7442], ["Ba", "4a", 0.0226, 0.3175, 0.8951], ["Ba", "4a", 0.0475, 0.3409, 0.3507], ["Ba", "4a", 0.505, 0.1685, 0.6235], ["Bi", "4a", 0.0241, 0.3473, 0.7042], ["Bi", "4a", 0.4951, 0.1716, 0.0416], ["O", "4a", 0.0899, 0.4811, 0.2439], ["O", "4a", 0.182, 0.2136, 0.4779], ["O", "4a", 0.2532, 0.3829, 0.6112], ["O", "4a", 0.2119, 0.2353, 0.0032], ["O", "4a", 0.2562, 0.2541, 0.7586], ["O", "4a", 0.2699, 0.1843, 0.2745], ["O", "4a", 0.3157, 0.067, 0.1256], ["O", "4a", 0.4463, 0.4184, 0.3729], ["O", "4a", 0.5182, 0.0174, 0.9781], ["O", "4a", 0.4655, 0.3077, 0.132]], "relaxed_in": "r²SCAN", "starting_structure": "a guess, made by putting other elements into another crystal's structure, and relaxing or resizing it with learned potentials"}, "ground_state": {"method": "r²SCAN", "program": "dft", "energy_above_hull_meV_per_atom": 5, "magnetic_order": "none"}, "notes_on_the_results": {"notes": ["The shifts of the crystal's sites run from the reference to the crystal, and are measured from the mean of the O atoms. The largest shift in any direction is 0.95 Å, of O.", "The path has a gap at every point that was calculated.", "A far one, in space group C2/c, lies 334 meV per atom above the crystal. It gives no polarisation, since it has no gap, or one under 0.15 eV, in r²SCAN (whose gaps are usually too narrow).", "The remaining notes are on the crystal's structure and ground state.", "The crystal's relaxation moved far from the starting structure."]}, "run_times": {"this_property": ["r²SCAN relaxation, 5 runs (34 atoms): from 12 s (15 k-points, 2 steps) to 52 s (16 k-points, 29 steps) on 16 vCPUs (AMD EPYC), summing to 2.5 min.", "r²SCAN single point, 3 runs (34 atoms): from 17 s (60 k-points) to 50 s (192 k-points) on 16 vCPUs (AMD EPYC), summing to 94 s.", "r²SCAN single point with band energies, 2 runs (34 atoms, 16 k-points): 13 s (bands at 15 k-points) and 31 s (bands at 42 k-points) on 16 vCPUs (AMD EPYC).", "r²SCAN single point with Berry-phase polarisation, 8 runs (34 atoms, 50 k-points): 85 s to 2.9 min each on 16 vCPUs (AMD EPYC), summing to 17 min.", "The learned potential PET-OMat, screening of polarisation-switching paths (34 atoms, 6 paths): 52 s on 4 vCPUs (Intel Xeon).", "Together these used 5.8 vCPU-hours."]}}